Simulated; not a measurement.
{"formula": "TlCuPaS4", "space_group": "P2_1/m", "property": "relaxed structure and formation energy", "method": {"name": "r²SCAN", "program": "dft", "known_error": "On compounds of Pa to Cm in our tests, with or without rVV10, it missed over 50 measured formation enthalpies by 0.07 to 0.08 eV per atom and 147 volumes by 2.2% on average. Its competing phases and elements may have used any of our builds. Put on one zero, their energies agreed within 0.13 meV per atom in nine of ten, but about one magnetic run in fifty ended in another state."}, "notes": ["A learned potential took the relaxation's first steps, and DFT finished it. No distortion of lower symmetry was looked for, except any that an order of spins or orbitals brings, so the crystal may be unstable against one.", "The values with spin–orbit coupling rest on a further run, with no atom moved. All the others leave it out. With Pa to Cm we haven't tested the coupling's effect on the formation energy against measurement, and it can differ much between functionals and between programs.", "The hull is built from a list of measured and predicted phases of these elements, in the same method. Most of those were relaxed by a learned potential and then loosely by DFT, which in a few left the potential's cell as it was.", "In our tests the cohesive energies of 22 transition metals missed by 0.4 eV per atom on average, and a compound carries its elements' errors in proportion.", "In our tests the cohesive energies of Th to Cm missed by up to 1 eV per atom.", "Without spin–orbit coupling, which lowers free atoms of Tl, Pb, Bi and Po, the cohesive energy is too high.", "The states at the Fermi level are averaged over about 0.1 eV.", "A label such as S1 counts that element's sites, in the structure's order.", "The formation energy is relative to hcp Tl, fcc Cu, tetragonal Pa and orthorhombic S₈.", "Our list of phases has no other structure of this formula, so none was compared.", "Few compounds of Pa have been made, so a missing competing phase is likelier than usual.", "Protactinium has no stable isotope, so this crystal is radioactive."], "structure": {"cell": {"a": 6.667, "b": 5.572, "c": 8.984, "beta": 107.88}, "sites": [["Tl", "2e", 0.2408, 0.25, 0.4499], ["Cu", "2e", 0.7418, 0.25, 0.8228], ["Pa", "2e", 0.2339, 0.25, 0.9407], ["S", "2e", 0.9294, 0.25, 0.0821], ["S", "2e", 0.9513, 0.25, 0.6679], ["S", "4f", 0.4807, 0.5158, 0.8008]], "relaxed_in": "r²SCAN", "before_relaxation": {"source": "a calculated one from the Alexandria database", "space_group": "P2_1/m", "cell": {"a": 6.751, "b": 5.482, "c": 9.16, "beta": 107.15}, "sites": [["Tl", "2e", 0.2363, 0.25, 0.4529], ["Cu", "2e", 0.7494, 0.25, 0.8248], ["Pa", "2e", 0.2331, 0.25, 0.943], ["S", "2e", 0.9257, 0.25, 0.0802], ["S", "2e", 0.9605, 0.25, 0.673], ["S", "4f", 0.4825, 0.5146, 0.8042]]}}, "values": {"formation_energy_eV_per_atom": -1.094, "energy_above_hull_meV_per_atom": 12, "cohesive_energy_eV_per_atom": 4.55, "band_gap_eV": 0.0, "states_at_fermi_level_per_eV_per_atom": 0.12, "unenhanced_sommerfeld_coefficient_mJ_per_K2_per_mol_of_atoms": 0.27, "density_g_per_cm3": 6.56, "volume_Å3_per_atom": 22.69, "magnetic_order": "none", "formation_energy_with_spin_orbit_eV_per_atom": -1.077, "band_gap_with_spin_orbit_eV": 0.0, "states_at_fermi_level_with_spin_orbit_per_eV_per_atom": 0.12, "dimensions_of_bonding": 3, "is_polar": false, "nearest_neighbours_Å": {"Cu–S": 2.25, "Pa–S": 2.59, "Tl–S": 3.11}, "neighbours": {"Tl": "8 S at 3.11 to 3.58 Å", "Cu": "4 S (3 at 2.25 and 1 at 2.28 Å) and 1 Pa at 3.12 Å [CuS₄, with angles of 82, 105, 112 and 124°]", "Pa": "8 S at 2.59 to 2.98 Å and 1 Cu at 3.12 Å", "S1": "1 Cu at 2.28 Å, 3 Pa (1 at 2.71 and 2 at 2.98 Å) and 1 Tl at 3.32 Å", "S2": "1 Cu at 2.25 Å, 1 Pa at 2.59 Å and 3 Tl (2 at 3.11 and 1 at 3.14 Å)", "S3": "1 Cu at 2.25 Å, 1 S at 2.61 Å, 2 Pa at 2.78 and 2.83 Å and 2 Tl at 3.41 and 3.58 Å"}, "shortest_distances_of_other_pairs_Å": {"Tl–Cu": 3.73}, "lowest_mixture_of_other_formulas": [{"formula": "TlPaS3", "space_group": "R-3", "share_of_atoms": 0.714, "formation_energy_eV_per_atom": -1.431, "structure_is_from": "OQMD"}, {"formula": "CuS", "space_group": "R-3m", "share_of_atoms": 0.286, "formation_energy_eV_per_atom": -0.293, "structure_is_from": "our own calculations"}], "energy_above_that_mixture_meV_per_atom": 12}, "notes_on_the_results": {"notes": ["Through its 8 S, Tl shares faces with 2 Pa, edges with 4 Tl, 3 Cu and 2 Pa, and corners with 2 Tl, 2 Cu and 4 Pa. Through its 4 S, Cu shares edges with 3 Tl and 4 Pa, and corners with 2 Tl. Through its 8 S, Pa shares faces with 2 Tl, edges with 2 Tl, 4 Cu and 4 Pa, and corners with 4 Tl and 2 Pa.", "The CuS in the mixture lies 8 meV per atom below a measured form, which is in space group P6_3/mmc (COD 9009723).", "No lower state came from starting with parallel spins.", "Its electrons could fill whole bands, but these overlap the next by at least 1.39 eV."]}, "run_times": {"relaxation_and_ground_state": ["The learned potential PET-MAD, first guess at the structure, which DFT may not use (14 atoms): 16 s on 4 vCPUs (AMD EPYC).", "r²SCAN single point, 2 runs (14 atoms): 23 s (36 k-points, spin-polarised) and 26 s (96 k-points, light settings) on 4 vCPUs (Intel Xeon).", "r²SCAN single point, 2 runs (14 atoms, 96 k-points, spin-polarised, light settings): 14 to 20 s each on 16 vCPUs (Intel Xeon).", "r²SCAN relaxation, 2 runs (14 atoms): 40 s (288 k-points, 4 steps) and 42 s (120 k-points, 8 steps) on 16 vCPUs (Intel Xeon).", "r²SCAN single point with band energies (14 atoms, 144 k-points, bands at 217 k-points): 26 s on 16 vCPUs (Intel Xeon).", "r²SCAN single point with density of states (14 atoms, 80 k-points, 640-point k-mesh for the density of states): 20 s on 16 vCPUs (Intel Xeon).", "r²SCAN+SOC single point with density of states (14 atoms, 80 k-points, 640-point k-mesh for the density of states): 73 s on 16 vCPUs (Intel Xeon).", "Together these used 67 vCPU-minutes."]}}